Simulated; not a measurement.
{"formula": "Ba4TeSeS2", "space_group": "P2/m", "property": "lattice thermal conductivity", "of": {"temperature_K": 300}, "method": {"name": "the phonons' Boltzmann equation with three-phonon, four-phonon and isotope scattering, and wave-like tunnelling between branches, on forces from r²SCAN+rVV10", "program": "The DFT code, phono3py 4.13 and FourPhonon 1.3, with our own scripts for the force constants", "known_error": "In our test of r²SCAN near 300 K on 44 crystals that are bonded in three dimensions, it lay typically 13% above single crystals' measured values and 50% above polycrystals', and one in ten was off by a factor of 2."}, "notes": ["Te and Se are ordered here on sites with like surroundings, over which a real sample may mix them at random. The conductivity is the ordered model's. Scattering by disorder is left out, so the disordered alloy's may be several times lower, above all where it mixes unlike masses.", "The conductivity is a mean over directions, for the perfect lattice as it is at 0 K, whether or not that survives to this temperature.", "The force constants were fitted to the forces in 178 randomly displaced supercells, with Born charges found by perturbation theory with r²SCAN.", "The strongest bonds set the cubic forces' share, which says little of a loosely held atom.", "The carriers' medians are weighted by the heat that each mode carries, and that of the free path needn't be the product of the other two. These medians follow whichever modes still carry the heat, so more scattering can raise them.", "Branches are counted from the lowest at each wavevector.", "The phonons' mesh has 1,377 wavevectors, and a listed mode's share of the heat is that of all its equivalent wavevectors together. The modes nearest Γ also stand for the longer waves that the mesh misses, so their shares, and those of the lowest frequencies, depend on the mesh.", "Tunnelling between branches is in the conductivity, and is left out of the shares of the heat and of the medians.", "An element's sites are numbered in the order in which the structure lists them.", "Wavevectors q are in the reciprocal axes of the conventional cell.", "The values leave out spin–orbit coupling.", "The remaining notes are on the crystal's structure and ground state.", "The gap in r²SCAN+rVV10 is typically 20 to 30% too narrow, by our tests.", "With spin–orbit coupling a gap in r²SCAN+rVV10 is usually too narrow, so it needn't be nearer the real one than the gap without."], "structure": {"cell": {"a": 8.081, "b": 4.663, "c": 8.099, "beta": 109.42}, "sites": [["Ba", "2m", 0.2521, 0, 0.7372], ["Ba", "2n", 0.2626, 0.5, 0.2683], ["Te", "1a", 0, 0, 0], ["Se", "1e", 0.5, 0.5, 0], ["S", "1f", 0, 0.5, 0.5], ["S", "1g", 0.5, 0, 0.5]], "relaxed_in": "r²SCAN+rVV10", "starting_structure": "a calculated one from the Alexandria database"}, "values": {"conductivity_W_per_m_K": 3.3, "conductivity_by_axis_W_per_m_K": {"a": 3.2, "b": 3.4, "c": 3.2}, "isotopically_pure_conductivity_W_per_m_K": 3.3, "conductivity_in_100_nm_grains_W_per_m_K": 2.1, "conductivity_by_axis_within_one_100_nm_grain_W_per_m_K": {"a": 2.0, "b": 2.2, "c": 2.0}, "frequency_below_which_heat_is_carried_in_100_nm_grains_cm-1": {"50%": 49, "90%": 93}, "percent_of_heat_by_the_lowest_three_branches_in_100_nm_grains": 64, "lattice_thermal_diffusivity_mm2_per_s": 2.9, "isochoric_heat_capacity_MJ_per_m3_K": 1.12, "heat_carriers": {"median_free_path_nm": 37, "median_speed_km_per_s": 1.8, "median_lifetime_ps": 20, "percent_of_heat_capacity_that_carries_half_the_heat": 1.7}, "frequency_below_which_heat_is_carried_cm-1": {"50%": 37, "90%": 83}, "percent_of_heat_by_frequency_cm-1": {"0 to 10": 2, "10 to 20": 24, "20 to 30": 14, "30 to 40": 14, "40 to 50": 13, "50 to 60": 12, "60 to 70": 6, "70 to 80": 4, "80 to 90": 4, "90 to 100": 3, "over 100": 4}, "percent_of_heat_by_branch": {"1": 38, "2": 19, "3": 19, "4": 3, "5": 3, "6": 2, "7 to 24": 15}, "modes_that_carry_the_most_heat": [{"branch": 1, "at": "q = (0, 1/17, 1/9)", "equivalent_wavevectors": 4, "frequency_cm-1": 12, "speed_km_per_s": 1.8, "lifetime_ps": 420, "percent_of_heat": 2.9}, {"branch": 1, "at": "q = (1/9, 1/17, 0)", "equivalent_wavevectors": 4, "frequency_cm-1": 12, "speed_km_per_s": 1.8, "lifetime_ps": 410, "percent_of_heat": 2.8}, {"branch": 3, "at": "q = (1/9, 0, 0)", "equivalent_wavevectors": 2, "frequency_cm-1": 18, "speed_km_per_s": 3.6, "lifetime_ps": 160, "percent_of_heat": 2.5}, {"branch": 3, "at": "q = (0, 0, 1/9)", "equivalent_wavevectors": 2, "frequency_cm-1": 17, "speed_km_per_s": 3.6, "lifetime_ps": 150, "percent_of_heat": 2.4}, {"branch": 1, "at": "q = (0, 1/17, 0)", "equivalent_wavevectors": 2, "frequency_cm-1": 8, "speed_km_per_s": 1.8, "lifetime_ps": 480, "percent_of_heat": 1.8}, {"branch": 1, "at": "q = (1/9, 0, −1/9)", "equivalent_wavevectors": 2, "frequency_cm-1": 10, "speed_km_per_s": 1.8, "lifetime_ps": 440, "percent_of_heat": 1.8}, {"branch": 2, "at": "q = (1/9, 0, −1/9)", "equivalent_wavevectors": 2, "frequency_cm-1": 10, "speed_km_per_s": 1.8, "lifetime_ps": 350, "percent_of_heat": 1.4}, {"branch": 1, "at": "q = (1/9, 1/17, 1/9)", "equivalent_wavevectors": 4, "frequency_cm-1": 16, "speed_km_per_s": 1.7, "lifetime_ps": 210, "percent_of_heat": 1.1}], "heat_capacity_weighted_anharmonic_linewidth_percent_of_frequency": 2.0, "cubic_forces_at_classical_thermal_displacements_percent_of_harmonic": 19, "four_phonon_percent_of_heat_carrying_phonons_scattering": 8, "tunnelling_percent_of_conductivity": 4}, "ground_state": {"method": "r²SCAN+rVV10", "program": "dft", "energy_above_hull_meV_per_atom": 29, "magnetic_order": "none"}, "notes_on_the_results": {"notes": ["The conductivity would be 9% higher without four-phonon scattering, and 1% lower in the relaxation-time approximation.", "Our own correction for the longest sound waves, which phono3py's mesh samples poorly, gives 9% of the conductivity.", "The grains' walls are taken to scatter every phonon. The conductivity in grains includes 0.12 W/(m K) of tunnelling, which was calculated again with the walls' scattering added to the modes' widths. The values by axis within one grain include tunnelling.", "Tunnelling isn't calculated again for the mean values without four-phonon scattering and with one isotope of each element, but is held at 0.12 W/(m K).", "By the fitted force constants, the lowest optical mode at Γ is 53 cm⁻¹, with 66% of its kinetic energy on Ba (41% on Ba1 and 25% on Ba2) and 20% on Te; and the lowest mode of the waves that double the cell, at q = (1/2, 0, 1/2), is 38 cm⁻¹, moving the atoms mostly along b, with 60% of its kinetic energy on Ba (59% on Ba2) and 34% on Te. Under 40 cm⁻¹ the fit can be off by tens of cm⁻¹, and can hide a weak instability. A mode can be low because its atoms are heavy, so these shares needn't show which atom is held most loosely.", "A separate calculation of its harmonic spectrum, by frozen waves, found no imaginary mode at its own wavevectors."]}, "run_times": {"this_property": ["Drawing of randomly displaced supercells: 2 s on 4 vCPUs (AMD EPYC).", "r²SCAN+rVV10 single point, 118 runs: from 5 s (32 atoms, 2×2×2 k-mesh) to 21 s (40 atoms, 12 k-points) on 16 vCPUs (AMD EPYC), summing to 23 min.", "r²SCAN+rVV10 single point, 64 runs: from 12 s (32 atoms, 4 k-points) to 25 s (24 atoms, 2×2×2 k-mesh) on 4 vCPUs (AMD EPYC), summing to 21 min.", "r²SCAN DFPT permittivity and Born charges with their ground state (8 atoms, 54 k-points, further k-points of its own for the field's response): 29 s on 16 vCPUs (AMD EPYC).", "phono3py and FourPhonon, phonon Boltzmann transport with three-phonon scattering and randomly sampled four-phonon processes, after a fit of force constants to given forces (8 atoms, 1,377 three-phonon q-points): 7.0 min on 16 vCPUs (AMD EPYC).", "Together these used 9.6 vCPU-hours."]}}